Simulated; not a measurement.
{"material": "amorphous Si₆₂B₂₂C₁₀N₆ at 2.080 g/cm³", "family": "covalent amorphous films", "design": {"base": "Si", "second": "C", "second_percent": 10, "third": "B", "third_percent": 22, "fourth": "N", "fourth_percent": 6, "packing": 85}, "nominal_atomic_percent": {"B": 22.0, "C": 10.0, "N": 6.0, "Si": 62.0}, "method": "One cell of this glass, which learned potentials quenched from the melt and DFT then relaxed. One cell's values scatter about the glass's. Springs hindered gas molecules from forming while it was hot, and where there is Si they also hinder any O from bonding to C or H. The density is an input. So fast a quench leaves far more dangling bonds than a real film has, and the composition may really crystallise or unmix. VASP then calculated the cells in r²SCAN+rVV10 at one k-point, without spin. A cell counts as relaxed if no force is over 0.15 eV/Å. A learned potential proposes how the ions follow a strain or a field, and directions in which it slides are pinned. That can leave one cell's modulus a fifth too high. The moduli are Voigt's averages, an upper bound. Neighbours are counted within 0.4 Å of the sum of their covalent radii but not across four-membered rings, and their means are over the atoms other than hydrogen. The mean bond length averages each kind of bond's median, and leaves out bonds to hydrogen. The formation energy is from the elements' crystals and molecules, whose runs had their own cutoff and k-meshes, with no correction. The electrons' responses are plain r²SCAN's. The spectrum is of independent electrons on a finer mesh, with the empty bands raised by HSE06's shift. The index is at 633 nm, from ε∞ in a finite field, with that spectrum's dispersion. A defect's absorption can pull a cell's index below √ε∞.", "check_against_measurements": {"summary": "Against measurements on deposited films, at their measured densities, this method's mean error, and its root-mean-square error in a change, were: Young's modulus 15% high and 31% (9 cases, and 4 with no value); index 31% high and 76% (10 cases, and 7 with no value); dielectric constant κ 4% low and 23% (13 cases, and 1 with no value). Over amorphous materials of all sorts, they were 1% high and 2% for 50 bond lengths, and 1% high and 13% for 53 coordination numbers. The index did no better than predicting no change. No formation energy or thermal conductivity was compared.", "properties": {"Young's modulus": {"bar": "missed, with an error in a change of 31%, against a bar of 22% and 143% for predicting no change", "least_change_taken_as_resolved": "37%"}, "dielectric constant κ": {"bar": "missed, with an error in a change of 23%, against a bar of 15% and 40% for predicting no change", "least_change_taken_as_resolved": "27%"}, "mean bond length": {"bar": "missed, with an error in a change of 2.7% among films, against a bar of 2% and 22% for predicting no change", "least_change_taken_as_resolved": "4%"}, "mean coordination number": {"bar": "missed, with an error in a change of 13% (15% among films), against a bar of 10% and 69% for predicting no change", "least_change_taken_as_resolved": "17%"}}, "failed": {"refractive index": "an error in a change of 76%, against a bar of 3.5% and 18% for predicting no change"}}, "atoms_in_the_cell": {"B": 22, "C": 10, "N": 6, "Si": 62}, "density_g_per_cm3": 2.08, "youngs_modulus_gpa": 119.057, "mean_coordination": 3.88, "mean_bond_length_angstrom": 2.103, "formation_energy_ev_per_atom": 0.215, "pressure_gpa": -5.015, "bulk_modulus_gpa": 67.779, "shear_modulus_gpa": 49.31, "hse06_gap_between_levels_at_gamma_ev": 0.943, "failures": ["It gave no response to a field. The electrons didn't reach self-consistency."], "structure_from_the_learned_potential": {"cubic_cell_side_angstrom": 12.035, "positions_angstrom": {"B": [[0.661, 4.595, 4.06], [1.976, 6.468, 5.227], [7.061, 10.098, 9.473], [2.094, 3.214, 2.186], [5.101, 6.078, 1.506], [3.161, 4.782, 3.868], [10.595, 3.628, 6.13], [2.235, 5.86, 7.596], [11.205, 4.976, 5.395], [4.358, 5.559, 5.853], [0.534, 3.885, 2.475], [9.683, 3.831, 0.677], [6.554, 5.709, 2.258], [10.835, 4.893, 12.006], [10.703, 2.436, 1.397], [10.115, 2.211, 11.831], [11.46, 3.985, 1.265], [11.752, 2.263, 6.136], [10.168, 3.673, 10.907], [11.97, 3.532, 5.146], [2.094, 4.022, 9.44], [4.642, 3.205, 2.69]], "C": [[3.021, 4.973, 8.572], [2.589, 7.35, 10.483], [2.118, 2.462, 9.209], [3.091, 6.368, 6.324], [5.561, 5.094, 6.786], [0.78, 6.453, 8.071], [2.464, 8.946, 7.732], [4.961, 7.475, 8.428], [0.876, 7.574, 5.354], [11.197, 9.164, 7.149]], "N": [[3.981, 6.456, 0.983], [4.584, 8.841, 5.567], [1.904, 5.35, 4.276], [1.136, 4.615, 10.321], [4.407, 5.181, 4.484], [3.284, 3.675, 2.902]], "Si": [[2.672, 10.715, 7.158], [5.029, 1.811, 1.331], [0.993, 11.968, 2.02], [4.426, 11.951, 8.232], [10.844, 0.619, 5.272], [9.251, 11.842, 6.976], [3.959, 6.284, 9.617], [3.241, 9.773, 0.999], [3.441, 1.98, 7.927], [1.092, 1.842, 7.597], [11.078, 8.274, 2.845], [11.864, 10.562, 5.951], [6.166, 8.896, 4.666], [11.221, 6.868, 4.743], [6.404, 11.998, 2.142], [9.573, 4.492, 9.079], [5.408, 10.646, 0.386], [2.537, 1.613, 0.975], [3.821, 10.395, 5.048], [8.992, 9.061, 1.905], [5.615, 4.58, 10.122], [7.264, 1.386, 10.333], [2.915, 9.093, 9.617], [2.386, 10.32, 3.161], [8.786, 3.462, 7.049], [4.579, 4.046, 8.074], [1.652, 1.529, 10.775], [11.083, 5.734, 7.525], [1.601, 11.102, 10.269], [0.95, 6.376, 9.984], [8.805, 11.551, 1.725], [6.863, 7.787, 2.497], [0.535, 7.973, 1.012], [0.68, 11.66, 8.126], [10.023, 7.762, 6.547], [6.41, 6.567, 7.677], [0.71, 9.142, 4.281], [5.923, 11.295, 4.433], [7.665, 8.153, 6.391], [10.726, 0.785, 2.696], [0.127, 3.476, 11.308], [9.018, 10.256, 10.258], [7.76, 6.762, 11.477], [3.85, 7.97, 6.942], [11.258, 6.818, 11.521], [10.596, 10.485, 8.37], [9.081, 0.391, 11.503], [7.593, 5.692, 9.451], [0.802, 8.129, 7.184], [6.362, 3.105, 11.769], [6.943, 4.3, 5.86], [5.856, 4.471, 3.729], [2.833, 7.536, 0.361], [6.174, 8.4, 0.136], [6.257, 0.043, 6.703], [7.788, 4.763, 0.886], [9.439, 8.366, 11.677], [5.836, 11.567, 10.171], [7.467, 10.219, 7.501], [5.412, 8.828, 9.71], [7.842, 1.463, 7.9], [0.973, 10.282, 0.34]]}}, "structure_relaxed_by_dft": {"cubic_cell_side_angstrom": 12.035, "positions_angstrom": {"B": [[0.692, 4.522, 4.073], [1.967, 6.478, 5.221], [7.074, 10.084, 9.48], [2.112, 3.233, 2.141], [5.389, 6.335, 1.525], [3.16, 4.832, 3.824], [10.575, 3.656, 6.158], [2.224, 5.835, 7.588], [11.173, 4.983, 5.378], [4.34, 5.536, 5.84], [0.553, 3.903, 2.469], [9.682, 3.81, 0.672], [6.689, 5.75, 2.34], [10.828, 4.875, 11.971], [10.707, 2.467, 1.387], [10.108, 2.19, 11.843], [11.492, 4.015, 1.246], [11.725, 2.252, 6.167], [10.14, 3.641, 10.901], [11.939, 3.539, 5.202], [2.082, 4.003, 9.419], [4.642, 3.23, 2.655]], "C": [[3.015, 4.941, 8.56], [2.599, 7.328, 10.475], [2.115, 2.445, 9.182], [3.071, 6.332, 6.319], [5.549, 5.056, 6.767], [0.781, 6.435, 8.07], [2.473, 8.929, 7.741], [4.967, 7.446, 8.407], [0.882, 7.585, 5.359], [11.2, 9.16, 7.182]], "N": [[4.483, 6.989, 0.77], [4.586, 8.823, 5.569], [1.885, 5.364, 4.257], [1.132, 4.583, 10.314], [4.4, 5.22, 4.456], [3.298, 3.755, 2.818]], "Si": [[2.749, 10.704, 7.198], [4.992, 1.778, 1.331], [0.924, 11.982, 2.035], [4.447, 11.932, 8.277], [10.787, 0.601, 5.286], [9.274, 11.877, 7.059], [3.951, 6.255, 9.59], [3.122, 9.869, 0.984], [3.452, 1.946, 7.886], [1.132, 1.834, 7.577], [11.089, 8.254, 2.851], [11.863, 10.589, 5.988], [6.182, 8.907, 4.695], [11.199, 6.89, 4.766], [6.389, 11.96, 2.143], [9.539, 4.464, 9.107], [5.308, 10.592, 0.432], [2.533, 1.571, 0.969], [3.814, 10.391, 5.059], [9.046, 9.086, 1.895], [5.61, 4.537, 10.099], [7.229, 1.364, 10.397], [2.915, 9.062, 9.615], [2.334, 10.362, 3.187], [8.784, 3.445, 7.065], [4.582, 4.004, 8.065], [1.623, 1.54, 10.772], [11.052, 5.75, 7.575], [1.505, 11.046, 10.26], [0.953, 6.336, 9.982], [8.795, 11.568, 1.726], [7.032, 7.826, 2.597], [0.514, 7.931, 1.002], [0.746, 11.646, 8.013], [10.024, 7.763, 6.577], [6.415, 6.529, 7.673], [0.686, 9.161, 4.301], [5.915, 11.284, 4.436], [7.677, 8.135, 6.421], [10.713, 0.842, 2.691], [0.083, 3.415, 11.26], [9.027, 10.277, 10.271], [7.704, 6.773, 11.482], [3.843, 7.935, 6.937], [11.222, 6.798, 11.486], [10.62, 10.494, 8.413], [9.084, 0.39, 11.513], [7.578, 5.679, 9.466], [0.815, 8.121, 7.194], [6.336, 3.112, 11.798], [6.888, 4.181, 5.837], [5.85, 4.504, 3.705], [2.874, 7.648, 0.314], [5.862, 8.186, 0.145], [6.241, 0.008, 6.722], [7.81, 4.765, 0.87], [9.415, 8.36, 11.653], [5.831, 11.532, 10.217], [7.51, 10.23, 7.507], [5.464, 8.802, 9.657], [7.797, 1.451, 7.946], [0.848, 10.275, 0.349]]}}, "run_times": ["melt and quenches on learned NEPs in LAMMPS, and an anneal on PET-MAD-S 1.6, 6 runs (100 atoms): 4,458 to 4,557 s each on 4 vCPUs (AMD EPYC).", "r²SCAN+rVV10 relaxation in VASP, 6 runs (100 atoms): 500 to 1,264 s each on 16 vCPUs (AMD EPYC, Intel Xeon).", "r²SCAN response to a field in VASP, with no result, 2 runs: 129 to 2,386 s each on 16 vCPUs (AMD EPYC, Intel Xeon).", "r²SCAN+rVV10 elastic constants in VASP, 6 runs (100 atoms): 752 to 1,922 s each on 16 vCPUs (AMD EPYC, Intel Xeon).", "HSE06 levels in VASP, 4 runs (100 atoms): 88 to 134 s each on 16 vCPUs (AMD EPYC, Intel Xeon).", "r²SCAN optical spectrum in VASP, 4 runs (100 atoms): 376 to 672 s each on 16 vCPUs (AMD EPYC, Intel Xeon).", "r²SCAN response to a field in VASP, 2 runs (100 atoms): 1,163 to 2,848 s each on 16 vCPUs (AMD EPYC, Intel Xeon).", "r²SCAN+rVV10 force constants in VASP, 2 runs (100 atoms): 496 to 569 s each on 16 vCPUs (Intel Xeon)."]}